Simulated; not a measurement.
{"formula": "CaLa2ZrO6", "space_group": "R3", "property": "lattice thermal conductivity", "of": {"temperature_K": 600}, "method": {"name": "the phonons' Boltzmann equation with three-phonon, four-phonon and isotope scattering, and wave-like tunnelling between branches, on forces from r²SCAN", "program": "The DFT code, phono3py 4.13 and FourPhonon 1.3, with our own scripts for the force constants", "known_error": "In our test of r²SCAN near 300 K on 7 crystals with such strongly damped phonons, it was typically a factor of 1.4 from the measured value, and mostly too low."}, "notes": ["The crystal is taken as perfectly ordered, and any mixing of its elements on one kind of site, as in a solid solution, would usually lower the conductivity, and greatly if their masses differ widely.", "The conductivity is a mean over directions, for the perfect lattice as it is at 0 K, whether or not that survives to this temperature.", "The force constants were fitted to the forces in 142 randomly displaced supercells, with Born charges found by perturbation theory with r²SCAN.", "The strongest bonds set the cubic forces' share, which says little of a loosely held atom.", "The carriers' medians are weighted by the heat that each mode carries, and that of the free path needn't be the product of the other two. These medians follow whichever modes still carry the heat, so more scattering can raise them.", "Branches are counted from the lowest at each wavevector.", "The phonons' mesh has 729 wavevectors, and a listed mode's share of the heat is that of all its equivalent wavevectors together. The modes nearest Γ also stand for the longer waves that the mesh misses, so their shares, and those of the lowest frequencies, depend on the mesh.", "Tunnelling between branches is in the conductivity, and is left out of the shares of the heat and of the medians.", "An element's sites are numbered in the order in which the structure lists them.", "Wavevectors q are in the reciprocal axes of the conventional cell.", "The remaining notes are on the crystal's structure and ground state.", "The gap in r²SCAN is typically 20 to 30% too narrow, by our tests."], "caution": "Some of these results are doubtful; see the notes after them.", "values": {"conductivity_W_per_m_K": 2.5, "conductivity_by_axis_W_per_m_K": {"a": 2.6, "b": 2.6, "c": 2.2}, "isotopically_pure_conductivity_W_per_m_K": 2.5, "conductivity_in_100_nm_grains_W_per_m_K": 1.8, "conductivity_by_axis_within_one_100_nm_grain_W_per_m_K": {"a": 1.9, "b": 1.9, "c": 1.6}, "frequency_below_which_heat_is_carried_in_100_nm_grains_cm-1": {"50%": 54, "90%": 168}, "percent_of_heat_by_the_lowest_three_branches_in_100_nm_grains": 85, "lattice_thermal_diffusivity_mm2_per_s": 0.95, "isochoric_heat_capacity_MJ_per_m3_K": 2.62, "heat_carriers": {"median_free_path_nm": 40, "median_speed_km_per_s": 3.0, "median_lifetime_ps": 11, "percent_of_heat_capacity_that_carries_half_the_heat": 0.29}, "frequency_below_which_heat_is_carried_cm-1": {"50%": 46, "90%": 94}, "percent_of_heat_by_frequency_cm-1": {"0 to 25": 15, "25 to 50": 43, "50 to 75": 24, "75 to 100": 9, "100 to 125": 2, "125 to 150": 0, "150 to 175": 1, "175 to 200": 1, "200 to 225": 0, "over 225": 5}, "percent_of_heat_by_branch": {"1": 23, "2": 35, "3": 32, "4": 1, "5": 1, "6": 1, "7 to 30": 7}, "modes_that_carry_the_most_heat": [{"branch": 3, "at": "q = (1/9, 0, 0)", "equivalent_wavevectors": 6, "frequency_cm-1": 46, "speed_km_per_s": 6.2, "lifetime_ps": 16, "percent_of_heat": 12.3}, {"branch": 2, "at": "q = (1/9, 0, 0)", "equivalent_wavevectors": 6, "frequency_cm-1": 25, "speed_km_per_s": 3.3, "lifetime_ps": 30, "percent_of_heat": 6.5}, {"branch": 2, "at": "q = (0, 1/9, 1/3)", "equivalent_wavevectors": 6, "frequency_cm-1": 34, "speed_km_per_s": 3.2, "lifetime_ps": 26, "percent_of_heat": 5.0}, {"branch": 3, "at": "q = (1/9, 0, 1/3)", "equivalent_wavevectors": 6, "frequency_cm-1": 59, "speed_km_per_s": 5.3, "lifetime_ps": 9.2, "percent_of_heat": 4.7}, {"branch": 3, "at": "q = (0, 0, 1/3)", "equivalent_wavevectors": 2, "frequency_cm-1": 37, "speed_km_per_s": 4.6, "lifetime_ps": 27, "percent_of_heat": 4.6}, {"branch": 1, "at": "q = (1/9, 0, 0)", "equivalent_wavevectors": 6, "frequency_cm-1": 22, "speed_km_per_s": 3.0, "lifetime_ps": 23, "percent_of_heat": 4.1}, {"branch": 1, "at": "q = (0, 1/9, 1/3)", "equivalent_wavevectors": 6, "frequency_cm-1": 31, "speed_km_per_s": 2.8, "lifetime_ps": 23, "percent_of_heat": 3.3}, {"branch": 3, "at": "q = (0, 1/9, 1/3)", "equivalent_wavevectors": 6, "frequency_cm-1": 58, "speed_km_per_s": 5.1, "lifetime_ps": 6.5, "percent_of_heat": 3.2}], "heat_capacity_weighted_anharmonic_linewidth_percent_of_frequency": 6.9, "cubic_forces_at_classical_thermal_displacements_percent_of_harmonic": 21, "four_phonon_percent_of_heat_carrying_phonons_scattering": 8, "tunnelling_percent_of_conductivity": 21}, "structure": {"cell": {"a": 5.931, "c": 14.764}, "sites": [["Ca", "3a", 0, 0, 0], ["La", "3a", 0, 0, 0.2303], ["La", "3a", 0, 0, 0.7289], ["Zr", "3a", 0, 0, 0.5032], ["O", "9b", 0.0011, 0.3946, 0.7703], ["O", "9b", 0.0302, 0.7411, 0.5982]], "relaxed_in": "r²SCAN", "starting_structure": "a calculated one from the Alexandria database"}, "ground_state": {"method": "r²SCAN", "program": "dft", "energy_above_hull_meV_per_atom": 23, "magnetic_order": "none"}, "notes_on_the_results": {"notes": ["The conductivity would be 7% higher without four-phonon scattering, and unchanged in the relaxation-time approximation.", "Our own correction for the longest sound waves, which phono3py's mesh samples poorly, gives 17% of the conductivity.", "The grains' walls are taken to scatter every phonon. The conductivity in grains includes 0.52 W/(m K) of tunnelling, which was calculated again with the walls' scattering added to the modes' widths. The values by axis within one grain include tunnelling.", "Tunnelling isn't calculated again for the mean values without four-phonon scattering and with one isotope of each element, but is held at 0.52 W/(m K).", "By the fitted force constants, the lowest optical mode at Γ is 114 cm⁻¹, moving the atoms mostly along c, with 87% of its kinetic energy on La (65% on La1 and 22% on La2); and the lowest mode of the waves that double the cell, at q = (0, 1/2, 1), is 66 cm⁻¹, with 69% of its kinetic energy on La (41% on La1 and 27% on La2), 16% on O and 11% on Zr. A mode can be low because its atoms are heavy, so these shares needn't show which atom is held most loosely.", "At 600 K its phonons are strongly damped. Heat then also shifts their frequencies, which is left out, and can change the value by a third or more.", "A separate calculation of its harmonic spectrum, by frozen waves, found no imaginary mode at its own wavevectors."]}, "run_times": {"this_property": ["Drawing of randomly displaced supercells: 1 s on 4 vCPUs (AMD EPYC).", "r²SCAN single point, 132 runs: from 9 s (30 atoms, 4 k-points) to 38 s (40 atoms, 2×2×2 k-mesh) on 4 vCPUs (Intel Xeon), summing to 52 min.", "r²SCAN single point, 14 runs (50 atoms): from 8 s (2×2×2 k-mesh) to 26 s (12 k-points) on 16 vCPUs (Intel Xeon), summing to 2.8 min.", "r²SCAN DFPT permittivity and Born charges with their ground state (10 atoms, 4×4×4 k-mesh, further k-points of its own for the field's response): 11 s on 16 vCPUs (Intel Xeon).", "phono3py and FourPhonon, phonon Boltzmann transport with three-phonon scattering and randomly sampled four-phonon processes, after a fit of force constants to given forces (10 atoms, 729 three-phonon q-points): 3.6 min on 16 vCPUs (AMD EPYC).", "Together these used 5.2 vCPU-hours."]}}